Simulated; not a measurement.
{"formula": "K3CaMn2Cl9", "space_group": "P-3m1", "property": "refractive index and optical absorption", "method": {"name": "r²SCAN+U+rVV10 by independent particles, moved to HSE06's gap, without excitons, local fields, phonons or spin–orbit coupling", "program": "dft", "known_error": "We have no test on magnets, and in our tests on 54 other crystals with direct gaps over 1.2 eV, it missed the refractive index measured below the gap by 3% on average."}, "notes": ["In a magnet one shift for all transitions is crude, and those within an ion's own shell, which colour many such crystals, are missing.", "The onsets share the error of HSE06's gap. We have no test on such salts of divalent manganese, and in our tests on ten ionic halides without moments, to which it gave 4 to 6 eV, HSE06 was 1.1 to 2.6 eV narrower than the measured band gap.", "The remaining notes are on the crystal's structure and ground state.", "In our tests on five chlorides and bromides, the gap in r²SCAN with a U was up to 1.5 eV too narrow.", "r²SCAN+U+rVV10 can choose the wrong magnetic order, or give one to a crystal that really has none."], "structure": {"cell": {"a": 7.196, "c": 8.877}, "sites": [["K", "1a", 0, 0, 0], ["K", "2d", "1/3", "2/3", 0.318], ["Ca", "1b", 0, 0, 0.5], ["Mn", "2d", "1/3", "2/3", 0.8397], ["Cl", "3e", 0.5, 0, 0], ["Cl", "6i", 0.171, 0.829, 0.6768]], "relaxed_in": "r²SCAN+U+rVV10 (U = 1.7 eV on Mn)", "starting_structure": "a calculated one from the Alexandria database"}, "values": {"refractive_index_at_long_wavelengths": 1.68, "electronic_permittivity": 2.83, "refractive_index_at_589_nm": 1.71, "birefringence_at_long_wavelengths": 0.001, "birefringence_at_589_nm": 0.001, "abbe_number": 42, "onset_of_direct_absorption_at_1_per_μm_eV": 5.76, "onset_above_band_gap_eV": 0.06, "onset_of_direct_absorption_at_10_per_μm_eV": 6.16, "direct_absorption_at_589_nm_per_μm": 0, "efficiency_of_an_ideal_solar_cell_0.5_μm_thick_by_direct_absorption_percent": 0.0}, "ground_state": {"method": "r²SCAN+U+rVV10", "program": "dft", "energy_above_hull_meV_per_atom": 43, "magnetic_order": "antiferromagnetic"}, "notes_on_the_results": {"notes": ["Every transition is moved up by 0.88 eV, which makes the least direct gap 5.74 eV, as in HSE06. The band gap in HSE06 is 5.70 eV, and without phonons nothing is absorbed between the two.", "The transition across r²SCAN+U+rVV10's least direct gap, at A, is weak: its Kane energy 2|p|²/m is 0.28 eV, as a mean over polarisations (0.42 across c and 0.00 along c). That is summed over the 2 transitions within about 0.03 eV of the lowest. The first transition at that point whose mean Kane energy is 1 eV or more lies 0.76 eV higher.", "Some polarisation reaches 1 per μm at 5.75 eV, and at 5.85 eV all of them do, a spread of 0.10 eV. By axis, it is first reached at 5.75 eV across c and 5.85 eV along c.", "Up to 13 eV, the mean ε₂, smoothed by 0.1 eV, has 5 peaks, of which the lowest in energy and the most prominent are 2.8 at 7.1 eV, 3.8 at 9.0 eV, 4.4 at 10.1 eV and 3.3 at 11.4 eV."]}, "run_times": {"this_property": ["HSE06 single point with band energies (15 atoms, 18 k-points, bands at 2 k-points, spin-polarised): 27 s on 16 vCPUs (AMD EPYC).", "r²SCAN+U+rVV10 single point with independent-particle optics (15 atoms, 5×5×5 k-mesh, 152 bands, k·p interpolation between the k-points, spin-polarised): 37 s on 16 vCPUs (AMD EPYC).", "r²SCAN+U+rVV10 single point with independent-particle optics (15 atoms, 5×5×5 k-mesh, 1 k-point for the optics, 56 empty bands, spin-polarised): 24 s on 16 vCPUs (AMD EPYC).", "Together these used 23 vCPU-minutes."]}}